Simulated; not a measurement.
{"formula": "Mg3TeO6", "space_group": "R-3", "property": "doping limits", "method": {"name": "r²SCAN supercells of the charged native defects, at one k-point, corrected for their size, and set against HSE06's band edges", "program": "VASP 6.6.1, with our DFT code for the band edges and the permittivity, and pydefect 0.10.1 for the correction", "known_error": "Where two crystals' limits differed by 0.75 eV or more, the one with the lower value had reached the higher measured carrier density in 26 of 26 p-type pairs, mostly against three oxides, and 36 of 47 n-type ones, and in wide gaps the limits can be too hopeful by 0.7 eV or more."}, "notes": ["The limits are from vacancies of Mg, Te and O; the vacancy of a whole TeO₆ ion; interstitial Mg, Te and O; the antisites O on Mg, O on Te, Mg on O, Te on O, Te on Mg and Mg on Te. Net charges are in brackets, with any spin. With its electrons paired, each is taken at its usual charges, or, if it has none, at growing charges of both signs, up to one that is too great for it, and beyond 4 only as far as its ions' full charges lead. Unpaired electrons are tried where one of those states has a level for them. A listed state needn't be the defect's stable one anywhere in the gap, and at a high charge may include carriers that the host traps beside it. No molecular ion was calculated as an interstitial. The supercell has 80 atoms, and its images lie 10.3 Å apart. There, at one mean-value k-point, away from Γ, VASP relaxed 129 defect structures with PBEsol, and then, with r²SCAN, each defect's best at each charge that it held. A relaxation stops, often at its first step in the second functional, once it is predicted to gain under 4 meV more in the first or 8 meV in the second, and that gain is counted. One that runs out of steps may have up to 50 meV left. The size correction (after Kumagai and Oba) uses a static permittivity of 7.6 to 9.2 by axis.", "A limit is the Fermi level at which the first of these native defects costs nothing, and says nothing of whether a dopant dissolves or is shallow.", "The remaining notes are on the crystal's structure and ground state.", "The gap in r²SCAN is typically 20 to 30% too narrow, by our tests."], "caution": "Some of these results are doubtful; see the notes after them.", "values": {"host_band_gap_eV": 5.1, "p_type_limit_above_valence_band_eV": null, "n_type_limit_below_conduction_band_eV": 0.52, "growth_for_these_limits": "the best for each doping", "are_only_lower_bounds": true}, "structure": {"cell": {"a": 8.6, "c": 10.323}, "sites": [["Mg", "18f", 0.0404, 0.2654, 0.2111], ["Te", "3a", 0, 0, 0], ["Te", "3b", 0, 0, 0.5], ["O", "18f", 0.025, 0.1857, 0.8844], ["O", "18f", 0.0291, 0.2017, 0.4006]], "relaxed_in": "r²SCAN", "starting_structure": "a calculated one from the Materials Project"}, "ground_state": {"method": "r²SCAN", "program": "our DFT code", "energy_above_hull_meV_per_atom": 0, "magnetic_order": "none"}, "notes_on_the_results": {"notes": ["Aligned by the mean electrostatic potential, HSE06's valence-band top lies 0.86 eV below r²SCAN's, and its conduction-band bottom 0.29 eV above r²SCAN's, whose gap is 3.95 eV with the supercell's settings. These values leave out spin–orbit coupling, which hardly changes the ground state's gap. The chemical potentials are bounded by the crystal's competing phases, calculated in our DFT code with r²SCAN at 0 K, and by O₂ at 1000 K and 1 bar, with free energies from CODATA and the NIST-JANAF tables. Any lower form of its own formula is ignored.", "p-type limit: not settled, since a calculation gave no energy for Te on Mg (4+), which might pin first. The structures that did settle put it at 1.07 eV or more, counted from the valence-band top into the gap. With the Fermi level at that value, the O vacancy (2+) costs nothing. This is with chemical potentials, counted from the elements at 0 K, of −4.85 eV for Mg, −2.23 eV for Te and −1.10 eV for O, in equilibrium with O₂ gas at 1000 K and 1 bar and solid MgO from the Materials Project.", "In that growth, with the Fermi level at the valence-band top, the formation energies, in the order in which the donors would pin it, are −2.15 eV for the O vacancy (2+), −1.95 eV for interstitial Mg (2+), −2.17 eV for Te on Mg (3+, spin 1/2), −2.45 eV for Mg on O (4+), −1.16 eV for Te on Mg (2+), −2.70 eV for the TeO₆ vacancy (6+), −0.94 eV for Mg on O (3+, spin 1/2), −0.20 eV for the TeO₆ vacancy (5+, spin 1/2), −0.06 eV for Te on O (6+), 0.34 eV for interstitial Te (6+), 0.38 eV for Te on O (5+, spin 1/2), 0.15 eV for the O vacancy (+, spin 1/2), 0.91 eV for interstitial Te (5+, spin 1/2), 1.21 eV for interstitial Te (4+), 1.34 eV for Te on O (4+), 0.87 eV for Mg on O (2+), 1.63 eV for Te on O (3+, spin 1/2), 3.51 eV for interstitial Te (3+, spin 1/2), 3.66 eV for Te on O (2+), 7.43 eV for O on Te (4+), 6.74 eV for O on Te (3+, spin 1/2), 2.53 eV for Te on Mg (+, spin 1/2), 5.47 eV for O on Mg (2+, spin 1), 7.61 eV for O on Te (2+), 5.22 eV for O on Mg (+, spin 1/2), 6.69 eV for Te on O (+, spin 1/2) and 8.98 eV for O on Te (+, spin 1/2). Where a defect costs more at a greater charge, by these energies it never takes that charge with the Fermi level in the gap. For a lower form of interstitial Te (4+) and a lower form of Te on O (6+) there is only a rough estimate from PBEsol, by which each would pin the Fermi level later. Around the O vacancy (2+), its nearest Te (at first 1.92 Å away) moves about 0.15 Å outwards, and its 3 nearest Mg (at first 2.02 to 2.27 Å away) move about 0.25 Å outwards.", "n-type limit: 0.52 eV, counted from the conduction-band bottom into the gap. With the Fermi level there, the Mg vacancy (2−) costs nothing. This is in the growth that favours n-type doping most, with chemical potentials, counted from the elements at 0 K, of −4.10 eV for Mg, 0.00 eV for Te and −1.84 eV for O, in equilibrium with elemental Te and solid MgO from the Materials Project.", "In that growth, with the Fermi level at the conduction-band bottom, the formation energies, in the order in which the acceptors would pin it, are −1.04 eV for the Mg vacancy (2−), 1.01 eV for Mg on Te (4−), 0.78 eV for interstitial O (2−), 2.40 eV for O on Mg (4−), 2.15 eV for Mg on Te (3−, spin 1/2), 4.34 eV for the Te vacancy (6−), 2.91 eV for O on Mg (3−, spin 1/2), 4.95 eV for the Te vacancy (5−, spin 1/2), 8.06 eV for O on Te (6−), 7.63 eV for O on Te (5−, spin 1/2), 3.61 eV for O on Mg (2−), 7.61 eV for O on Te (4−), 7.72 eV for Te on O (4−), 7.33 eV for Te on O (3−, spin 1/2), 8.12 eV for O on Te (3−, spin 1/2), 5.59 eV for Te on O (2−), 2.88 eV for interstitial O (−, spin 1/2), 3.02 eV for the Mg vacancy (−, spin 1/2), 7.78 eV for Mg on O (2−), 10.26 eV for O on Te (2−, spin 1), 5.21 eV for O on Mg (−, spin 1/2), 6.16 eV for Te on O (−, spin 1/2) and 12.47 eV for O on Te (−, spin 1/2). Where a defect costs more at a greater charge, by these energies it never takes that charge with the Fermi level in the gap. Around the Mg vacancy (2−), its 6 nearest O (at first 2.02 to 2.27 Å away) move about 0.15 Å outwards.", "HSE06 often falls short in a gap this wide. DD-RSH-CAM, a hybrid whose exact exchange follows the crystal's screening in r²SCAN, puts the band edges 7.2 eV apart, by our DFT code and without spin–orbit coupling. In oxides that is often 0.5 eV or more too wide. With its edges in place of HSE06's, the same defects would give an n-type limit of 1.13 eV. That can't be trusted across so large a difference, but the limits from HSE06 are probably too hopeful.", "O on Mg (4+), O on Mg (3+), Te on O (8+) and Te on O (7+) are left out, since each doesn't hold that charge here, and takes electrons from the valence band or from distant atoms. O on Te (8−), O on Te (7−), Mg on O (4−), Mg on O (−) and Mg on O (3−) are left out, since each doesn't hold that charge here, and gives electrons to the conduction band or to distant atoms. Whether a defect holds a charge was tested only in PBEsol or r²SCAN, so a state that is left out might be held with the Fermi level between r²SCAN's band edge and HSE06's. One of the runs for each of O on Te (6−), O on Te (8−) and Mg on O (4−) gave no usable energy, so a cheaper form may have been missed. A hole or an electron in a wide orbital that is made of a band's own states is taken to move with that band's edge from r²SCAN to HSE06. The formation energies above include that change, which is 0.86 eV for O on Mg (2+, spin 1) and 0.86 eV for the Mg vacancy (−, spin 1/2).", "The remaining notes are on the crystal's structure and ground state.", "Learned potentials relaxed some other structures of this formula and put them higher, and DFT didn't calculate them, so one may still be lower."]}, "run_times": {"this_property": ["Our DFT code, r²SCAN single point (20 atoms, 54 k-points): 5 s on 4 vCPUs (AMD EPYC 9R45).", "Our DFT code, HSE06 single point with band energies (20 atoms, 3×3×3 k-mesh, bands at 2 k-points): 34 s on 16 vCPUs (AMD EPYC).", "Our DFT code, r²SCAN single point with band energies (20 atoms, 108 k-points, bands at 4 k-points): 10 s on 4 vCPUs (AMD EPYC).", "Our DFT code, r²SCAN DFPT Γ-point phonons, permittivity and Born charges with their ground state (20 atoms, 54 k-points, further k-points of its own for the field's response): 30 s on 16 vCPUs (AMD EPYC).", "pydefect, finite-size charge corrections, 175 runs: 2 to 5 s each on 4 vCPUs, summing to 7.8 min.", "Our DFT code, r²SCAN DFPT permittivity and Born charges with their ground state (20 atoms, 54 k-points, further k-points of its own for the field's response): 11 s on 16 vCPUs (AMD EPYC).", "Our DFT code, RPA@r²SCAN dielectric matrix at one q-point with its ground state (20 atoms, 4 k-points, 919 empty bands, 150 eV screening cutoff): 11 s on 16 vCPUs (AMD EPYC).", "Our DFT code, DD-RSH-CAM single point (20 atoms, 3×3×3 k-mesh): 16 s on 16 vCPUs (AMD EPYC).", "Our DFT code, DD-RSH-CAM's screened stand-in single point with band energies (20 atoms, 3×3×3 k-mesh, bands at 2 k-points): 50 s on 16 vCPUs (AMD EPYC).", "Its runs, timed or not, include those on the perfect crystal, and any on an element, but not those behind its hull of competing phases."]}}